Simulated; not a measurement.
{"formula": "Ti3AlC", "space_group": "Pm-3m", "property": "vacancy", "of": {"defect": "C vacancy", "charge": 0}, "method": {"name": "r²SCAN supercell, relaxed in a fixed cell", "program": "dft", "known_error": "In 25 pure metals the vacancy's energy was 0.3 eV from the measured one on average and up to 1.1 eV off; no alloy or metallic compound was checked, and of magnetic compounds only two oxides, whose O vacancies were 0.3 and 0.9 eV too high."}, "notes": ["It is in a supercell of 50 atoms that repeats every 9.3 Å.", "In the compound the chemical potential of C is at most its element's, and wherever it is lower, the vacancy costs less by as much."], "structure": {"cell": {"a": 4.167}, "sites": [["Ti", "3c", 0, 0.5, 0.5], ["Al", "1a", 0, 0, 0], ["C", "1b", 0.5, 0.5, 0.5]], "relaxed_in": "r²SCAN", "starting_structure": "a calculated one from the Materials Project"}, "values": {"formation_energy_with_its_atom_put_in_its_element_eV": 2.4, "the_same_with_no_atom_moved_eV": 2.58, "element_as": "graphite (space group P6_3/mmc)", "change_of_net_moment_muB": 0.0}, "ground_state": {"method": "r²SCAN", "program": "dft", "energy_above_hull_meV_per_atom": 0, "magnetic_order": "none"}, "notes_on_the_results": {"notes": ["Relaxing moves the nearest atoms: 6 Ti by 0.06 Å inwards on average.", "A learned potential (PET-OMat) gave DFT its first guess, and found no other low minimum by pushing the atoms around this vacancy."]}, "run_times": {"this_property": ["The learned potential PET-OMat, relaxations of a supercell with a vacancy (49 atoms, 1 defect position): 42 s on 16 vCPUs (Intel Xeon).", "r²SCAN relaxation in a fixed cell, 2 runs (3×3×3 k-mesh): 57 s (50 atoms, 3 steps) and 61 s (49 atoms, 4 steps) on 16 vCPUs (AMD EPYC).", "r²SCAN single point, 5 runs: from 12 s (5 atoms, 2,400 k-points) to 3.5 min (49 atoms, 240 k-points) on 16 vCPUs (AMD EPYC), summing to 6.5 min.", "r²SCAN single point (5 atoms, 270 k-points): 5 s on 4 vCPUs (AMD EPYC).", "Together these used 2.5 vCPU-hours.", "Its runs, timed or not, include those on the perfect crystal, but not any shared ones behind its element's energy."]}}